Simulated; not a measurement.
{"formula": "CuSi2P3", "space_group": "Cc", "property": "point defect", "of": {"defect": "interstitial Cu"}, "method": {"name": "HSE06 supercell at one k-point, with the atoms held where r²SCAN left them after a search in PBEsol, and corrected for its size", "program": "VASP 6.6.1, with our DFT code for the band gap and the permittivities, and pydefect 0.10.1 for the correction", "known_error": "This sort of defect wasn't checked systematically, but donors' levels deeper than 0.1 eV were 0.3 eV from measured ones on average, and anion vacancies' 0.5 eV."}, "notes": ["Charges from +3 to −1 were calculated, in a supercell of 48 atoms whose images lie 9.8 Å apart. There, at one mean-value k-point, away from Γ, VASP relaxed nine defect structures with PBEsol, and then, with r²SCAN, the best at each charge that the defect held. A relaxation stops, often at its first step in the second functional, once it is predicted to gain under 4 meV more in the first or 8 meV in the second, and that gain is counted. One that runs out of steps may have up to 50 meV left. The size correction (after Kumagai and Oba) uses a static permittivity of 12.4 to 13.1 by axis, from our DFT code's perturbation theory with r²SCAN. That functional gives this crystal a direct gap of only 0.52 eV, so the permittivity is a rough one, from a coarse k-mesh that avoids the points of high symmetry.", "Where Cu has a partly filled d or f shell, its levels are less sure, since its structures and spins come from semilocal functionals, and a hybrid too can misplace such a shell.", "Each charge's spin was chosen at a k-point that splits degenerate levels, and in PBEsol unless another came close there, so a higher one may be the true one. Only its likeliest places were calculated, so a lower one may have been missed. Only the nearest neighbours are listed, so longer bonds may be left out."], "caution": "Some of these results are doubtful; see the notes after them.", "values": {"host_band_gap_eV": 0.98, "stable_charges": [1, 0], "transition_levels": [{"charges": "+1/0", "above_valence_band_eV": null, "below_conduction_band_eV": null}]}, "structure": {"cell": {"a": 6.383, "b": 11.104, "c": 6.389, "beta": 109.06}, "sites": [["Cu", "4a", 0, 0.0859, 0], ["Si", "4a", 0.0054, 0.249, 0.497], ["Si", "4a", 0.4834, 0.0824, 0.4958], ["P", "4a", 0.1176, 0.0832, 0.3729], ["P", "4a", 0.1245, 0.2526, 0.8769], ["P", "4a", 0.1267, 0.4183, 0.374]], "relaxed_in": "r²SCAN", "starting_structure": "a calculated one from the Alexandria database"}, "ground_state": {"method": "r²SCAN", "program": "our DFT code", "energy_above_hull_meV_per_atom": 0, "magnetic_order": "none"}, "notes_on_the_results": {"notes": ["VASP then ran HSE06 on two of the defect's structures and on the perfect cell, with the atoms held. Those are the states that were stable in r²SCAN or might become so, with any other spin that lay lowest in PBEsol but that neither of the two could hold, and the hybrid hasn't tested any other charge. The valence-band top is the perfect cell's highest level, moved by r²SCAN's step from its k-point to the true top, and the gap of 1.0 eV is HSE06's by our DFT code.", "A carrier is widely spread in the hybrid. In so small a cell its exchange with itself and the size correction then make its level too deep, so that isn't settled.", "As the Fermi level rises through the gap, the defect's charge goes from +1 to 0. (+1/0) isn't settled, and came out 0.90 eV above the valence-band top and 0.08 eV below the conduction-band bottom. No negative state was found to be stable in the gap.", "Counting from the valence-band top, the study from r²SCAN's energies, in the same gap, has (+1/0) at 0.94 eV.", "At a charge of +1, it has 2 Cu at 2.33 Å, 2 Si at 2.44 to 2.52 Å and 6 P at 2.50 to 2.75 Å. At a charge of 0, with one unpaired electron, it has 2 Cu at 2.32 to 2.35 Å, 2 Si at 2.43 to 2.50 Å and 6 P at 2.50 to 2.77 Å.", "At a charge of 0 a carrier has a wide orbital, which in so small a cell gains up to 0.15 eV too much by exchange with itself, so it may be bound that much less.", "The remaining notes are on the crystal's structure and ground state.", "At its size, the gap in r²SCAN is typically 20 to 40% too narrow, by our tests, and can be under half the real one."]}, "run_times": {"this_property": ["Our DFT code, r²SCAN single point (12 atoms, 36 k-points): 8 s on 4 vCPUs (AMD EPYC).", "Our DFT code, HSE06 single point with band energies (12 atoms, 80 k-points, bands at 4 k-points): 1.9 min on 16 vCPUs (AMD EPYC).", "Our DFT code, r²SCAN single point with band energies (12 atoms, 100 k-points, bands at 4 k-points): 13 s on 4 vCPUs (AMD EPYC).", "Our DFT code, r²SCAN DFPT permittivity and Born charges with their ground state (12 atoms, 36 k-points): 66 s on 16 vCPUs (AMD EPYC).", "Our DFT code, r²SCAN DFPT Γ-point phonons with their ground state (12 atoms, 36 k-points): 7.7 min on 16 vCPUs (AMD EPYC).", "pydefect, finite-size charge corrections, 10 runs: 2 to 3 s each on 4 vCPUs (AMD EPYC), summing to 21 s.", "Its runs, timed or not, include those on the perfect crystal, and the semilocal search for the defect's structures."]}}